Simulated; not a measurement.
{"formula": "ScHf5Zr6", "space_group": "Cmmm", "property": "plasma frequency and Fermi velocity", "method": {"name": "r²SCAN", "program": "The DFT code and BoltzTraP2 26.3.1", "known_error": "In our tests on 28 metals, its plasma frequencies missed the measured ones by 13% in the median and were mostly too high, most of all in the magnets Fe and FeSn, at 1.7 and 2.6 times the measured."}, "notes": ["BoltzTraP2 interpolated the bands from 13338 irreducible k-points. The sums over the Fermi surface are at 300 K, without spin–orbit coupling. The plasma frequency is Drude's, unscreened. All electrons are taken to have one mean free path λ, which isn't calculated. Correlations that make electrons heavier are left out."], "structure": {"cell": {"a": 4.506, "b": 13.579, "c": 9.026}, "sites": [["Sc", "2a", 0, 0, 0], ["Hf", "2d", 0, 0, 0.5], ["Hf", "4i", 0, 0.33, 0], ["Hf", "4j", 0, 0.3328, 0.5], ["Zr", "4l", 0, 0.5, 0.2535], ["Zr", "8n", 0, 0.1672, 0.2516]], "relaxed_in": "r²SCAN", "starting_structure": "a calculated one from the Alexandria database"}, "values": {"plasma_frequency_eV": 4.27, "rms_fermi_velocity_1e5_m_per_s": 3.36, "resistivity_times_mean_free_path_1e-16_ohm_m2": 9.91, "lowest_plasma_frequency_eV": 4.22, "highest_plasma_frequency_eV": 4.35, "resistivity_times_mean_free_path_along_best_axis_1e-16_ohm_m2": 9.46, "resistivity_times_mean_free_path_along_worst_axis_1e-16_ohm_m2": 10.4}, "ground_state": {"method": "r²SCAN", "program": "dft", "energy_above_hull_meV_per_atom": 101, "magnetic_order": "none"}, "notes_on_the_results": {"notes": ["The plasma frequency is 4.35 eV along a, 4.22 along c and 4.22 along b, with a root mean square of 4.27. On their own k-mesh, these sums have 1.42 states per eV and atom at the Fermi level.", "The resistivity times λ is 9.46 × 10⁻¹⁶ Ω m² along a, 9.93 along c and 10.4 along b, with a harmonic mean of 9.91."]}, "run_times": {"this_property": ["r²SCAN single point with band energies, 28 runs (12 atoms, 144 k-points): from 17 s (bands at 60 k-points) to 2.1 min (bands at 1,213 k-points) on 16 vCPUs, summing to 30 min.", "BoltzTraP2, band interpolation and Boltzmann transport, 5 runs (12 atoms, 15 bands): from 3 s (60 irreducible k-points) to 39 s (2,423 irreducible k-points) on 4 vCPUs (AMD EPYC), summing to 57 s.", "BoltzTraP2, band interpolation and Boltzmann transport, 2 runs (12 atoms, 15 bands): 2.4 min (6,493 irreducible k-points) and 12 min (13,338 irreducible k-points) on 32 vCPUs.", "Together these used 16 vCPU-hours."]}}